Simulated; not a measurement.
{"formula": "K2NpPuS4", "space_group": "P2/m", "property": "relaxed structure and formation energy", "method": {"name": "r²SCAN+rVV10", "program": "dft", "known_error": "On compounds of Pa to Cm in our tests, with or without rVV10, it missed over 50 measured formation enthalpies by 0.07 to 0.08 eV per atom and 147 volumes by 2.2% on average."}, "notes": ["A learned potential took the relaxation's first steps, and DFT finished it. No distortion of lower symmetry was looked for, except any that an order of spins or orbitals brings, so the crystal may be unstable against one.", "The values with spin–orbit coupling rest on a further run, with no atom moved and the spins started along c. All the others leave it out. With Pa to Cm we haven't tested the coupling's effect on the formation energy against measurement, and it can differ much between functionals and between programs.", "The hull is built from a list of measured and predicted phases of these elements, in the same method. Most of those were relaxed by a learned potential and then loosely by DFT, which in a few left the potential's cell as it was.", "In our tests the cohesive energies of Th to Cm missed by up to 1 eV per atom.", "The density takes Pu's mass number as 244.", "A label such as K1 counts that element's sites, in the structure's order.", "The formation energy is relative to bcc K, α-Np, distorted δ-Pu (not its usual form, antiferromagnetic in r²SCAN+rVV10, unlike the real metal) and orthorhombic S₈.", "Our list of phases has no other structure of this formula, so none was compared.", "A partly filled 5f shell has several states in r²SCAN, and a calculation can end in one that is up to 0.1 eV per atom above the lowest, with another gap and another ranking of the magnetic orders.", "The moments on neptunium and plutonium are the spins alone, without the orbital moment, which opposes the spin and is usually as large or larger. The real moments on neptunium and plutonium, and their order, may be quite different, or they may vanish. With five 5f electrons plutonium's real moment is about 1 μB at most, and with six it is zero, so a larger spin here doesn't mean a larger real moment.", "Neptunium and plutonium have no stable isotopes, so this crystal is radioactive.", "r²SCAN+rVV10 can choose the wrong magnetic order, or give one to a crystal that really has none."], "caution": "Some of these results are doubtful; see the notes after them.", "structure": {"cell": {"a": 7.148, "b": 4.157, "c": 7.628, "beta": 108.3}, "sites": [["K", "1a", 0, 0, 0], ["K", "1e", 0.5, 0.5, 0], ["Np", "1f", 0, 0.5, 0.5], ["Pu", "1g", 0.5, 0, 0.5], ["S", "2m", 0.2362, 0, 0.7073], ["S", "2n", 0.2647, 0.5, 0.2934]], "relaxed_in": "r²SCAN+rVV10", "before_relaxation": {"source": "a calculated one from the Alexandria database", "space_group": "P2/m", "cell": {"a": 7.105, "b": 4.1, "c": 7.702, "beta": 107.88}, "sites": [["K", "1a", 0, 0, 0], ["K", "1e", 0.5, 0.5, 0], ["Np", "1f", 0, 0.5, 0.5], ["Pu", "1g", 0.5, 0, 0.5], ["S", "2m", 0.23, 0, 0.6997], ["S", "2n", 0.2631, 0.5, 0.3001]]}}, "values": {"formation_energy_eV_per_atom": -1.965, "energy_above_hull_meV_per_atom": 0, "cohesive_energy_eV_per_atom": 4.81, "band_gap_eV": 0.27, "gap_is_direct": false, "least_direct_gap_eV": 0.46, "density_g_per_cm3": 5.31, "volume_Å3_per_atom": 26.9, "magnetic_order": "ferromagnetic", "kind_of_order_is_decided_in_this_method": false, "net_moment_μB_per_formula_unit": 9.0, "formation_energy_with_spin_orbit_eV_per_atom": -1.931, "band_gap_with_spin_orbit_eV": 0.26, "dimensions_of_bonding": 3, "is_polar": false, "nearest_neighbours_Å": {"Np–S": 2.82, "Pu–S": 2.82, "K–S": 3.19}, "neighbours": {"K1": "6 S (2 at 3.19 and 4 at 3.20 Å) [KS₆ octahedron, angles 81 to 99°]", "K2": "6 S (2 at 3.19 and 4 at 3.20 Å) [KS₆ octahedron, angles 81 to 99°]", "Np": "6 S (2 at 2.82 and 4 at 2.83 Å) [NpS₆ octahedron, angles 85 to 95°]", "Pu": "6 S at 2.82 Å [PuS₆ octahedron, angles 85 to 95°]", "S1": "1 Pu at 2.82 Å, 2 Np at 2.83 Å and 3 K (1 at 3.19 and 2 at 3.20 Å)", "S2": "1 Np at 2.82 Å, 2 Pu at 2.82 Å and 3 K (1 at 3.19 and 2 at 3.20 Å)"}, "lowest_mixture_of_other_formulas": [{"formula": "KNpS2", "space_group": "R-3m", "share_of_atoms": 0.5, "formation_energy_eV_per_atom": -1.941, "structure_is_from": "Alexandria"}, {"formula": "KPuS2", "space_group": "R-3m", "share_of_atoms": 0.5, "formation_energy_eV_per_atom": -1.972, "structure_is_by_analogy": true}], "energy_above_that_mixture_meV_per_atom": -8}, "notes_on_the_results": {"notes": ["Through its 6 S, Np shares edges with 2 Np and 4 Pu. Through its 6 S, Pu shares edges with 4 Np and 2 Pu. That count leaves out K.", "The magnetic order is undecided, since the lowest states are too close to rank with confidence.", "The band gap is indirect, from Γ to the zone-boundary point k = (0, 0.5, 0.5). Both edges of the gap belong to the majority spin. The least direct gap within one spin lies at the zone-boundary point k = (0.5, 0.5, −0.5). r²SCAN puts the filled 5f levels of neptunium and plutonium too high and the empty ones too low, so the real gap may be much wider than r²SCAN's. Here k is in the reciprocal axes of the conventional cell.", "Spin–orbit coupling changes the gap by at most a third, and on average narrows the direct gaps by under a third of the least one, so the bands are taken not to be inverted by it.", "A run with spin–orbit coupling can settle in several states, so it was started both afresh and from the saved density of a run without the coupling. The start from the density gives the values with the coupling, since it ended 8 meV per Np or Pu atom below the fresh start, which had a gap of 0.40 eV. These starts can't rule out a still lower state. Each run that read the density was on the DFT code, and its time includes a repeat of the run that saved it."]}, "run_times": {"relaxation_and_ground_state": ["The learned potential PET-OMat, first guess at the structure, which DFT may not use (8 atoms): 8 s on 4 vCPUs (AMD EPYC).", "r²SCAN+rVV10 single point, 8 runs (8 atoms, spin-polarised): from 56 s (54 k-points, light settings) to 5.9 min (50 k-points) on 4 vCPUs (Intel Xeon), summing to 22 min.", "r²SCAN+rVV10 single point, 15 runs (spin-polarised): from 41 s (16 atoms, 30 k-points, light settings) to 10 min (32 atoms, 18 k-points, light settings) on 16 vCPUs, summing to 60 min.", "r²SCAN+rVV10 relaxation, with its SCF unconverged (8 atoms, 96 k-points, spin-polarised): 41 s on 16 vCPUs (AMD EPYC).", "r²SCAN+rVV10 relaxation (8 atoms, 96 k-points, spin-polarised, 6 steps): 10 min on 16 vCPUs (Intel Xeon).", "r²SCAN+rVV10 single point with band energies, 3 runs (8 atoms, 200 k-points, spin-polarised): from 2.9 min (bands at 192 k-points) to 3.5 min (bands at 10 k-points) on 16 vCPUs, summing to 9.4 min.", "r²SCAN+rVV10 single point with band energies (8 atoms, 54 k-points, bands at 17 k-points, spin-polarised): 8.8 min on 4 vCPUs (Intel Xeon).", "r²SCAN+rVV10+SOC single point with band energies, 2 runs (8 atoms, 54 k-points): 3.4 min (bands at 17 k-points) and 6.3 min (with a search for the band edges over many further k-points) on 16 vCPUs (Intel Xeon).", "r²SCAN+rVV10+SOC single point with band energies, 2 runs (8 atoms, 54 k-points): 22 min (bands at 17 k-points) and 38 min (with a search for the band edges over many further k-points) on 4 vCPUs (Intel Xeon).", "Together these used 30 vCPU-hours."]}}